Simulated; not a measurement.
{"formula": "HgBeO2", "space_group": "I-42d", "property": "refractive index and optical absorption", "method": {"name": "r²SCAN by independent particles, moved to HSE06's gap, without excitons, local fields, phonons or spin–orbit coupling", "program": "dft", "known_error": "In our tests on 54 crystals with direct gaps over 1.2 eV, it missed the refractive index measured below the gap by 3% on average, while Abbe numbers were about a quarter too high, and absorption near the edge was often only half the measured."}, "notes": ["The onsets share the error of HSE06's gap. In our tests on 150 semiconductors to which it gave 1 to 4 eV, HSE06 missed the measured gap by 0.3 eV on average, and was up to about 1 eV too narrow in ionic ones."], "caution": "Some of these results are doubtful; see the notes after them.", "values": {"refractive_index_at_long_wavelengths": 2.35, "electronic_permittivity": 5.51, "refractive_index_at_589_nm": 2.62, "refractive_index_at_589_nm_by_polarisation": {"across c": 2.74, "along c": 2.36}, "birefringence_at_long_wavelengths": 0.15, "birefringence_at_589_nm": 0.382, "abbe_number": null, "onset_of_direct_absorption_at_1_per_μm_eV": 1.7, "onset_above_band_gap_eV": 0.35, "onset_of_direct_absorption_at_10_per_μm_eV": 2.44, "direct_absorption_at_589_nm_per_μm": 7.0, "efficiency_of_an_ideal_solar_cell_0.5_μm_thick_by_direct_absorption_percent": 21.1}, "structure": {"cell": {"a": 4.696, "c": 7.843}, "sites": [["Hg", "4a", 0, 0, 0], ["Be", "4b", 0, 0, 0.5], ["O", "8d", 0.3635, 0.25, 0.125]], "relaxed_in": "r²SCAN", "starting_structure": "a calculated one from the Alexandria database"}, "ground_state": {"method": "r²SCAN", "program": "dft", "energy_above_hull_meV_per_atom": 148, "magnetic_order": "none"}, "notes_on_the_results": {"notes": ["Every transition is moved up by 0.91 eV, which makes the least direct gap 1.67 eV, as in HSE06. The band gap in HSE06 is 1.34 eV, and without phonons nothing is absorbed between the two.", "The transition across r²SCAN's least direct gap, at Γ, is weak: its Kane energy 2|p|²/m is 0.71 eV, as a mean over polarisations (0.00 across c and 2.1 along c). The first transition at that point whose mean Kane energy is 1 eV or more lies 0.24 eV higher.", "Some polarisation reaches 1 per μm at 1.67 eV, and at 1.85 eV all of them do, a spread of 0.19 eV. By axis, it is first reached at 1.85 eV across c and 1.67 eV along c.", "Up to 9 eV, the mean ε₂, smoothed, has a peak of 5.2 at 5.0 eV.", "Light of 589 nm lies above the direct gap, so the index there is the real part of a complex one, which we haven't tested and which can change fast with the wavelength. The mean index doesn't rise from 656 nm to 486, where it is 2.67 and 2.50, so it has no Abbe number.", "Sunlight (AM1.5G) offers 34.9 mA/cm² above the band gap of 1.34 eV, of which a film 500 nm thick on a mirror, with no reflection at its front, absorbs 22.1 by direct transitions. With only the radiative loss of a perfect absorber with that gap, a film's efficiency would be 21.1%. With so indirect a gap a real film also absorbs with a phonon's help, as silicon does, and could be far more efficient. That is as uncertain as the absorption near the edge.", "The shift exceeds the gap that it corrects, so the strength of the absorption near the edge is uncertain. If p, d or f levels of Hg form a band edge, spin–orbit coupling mixes them, which can brighten a weak or forbidden transition, though not one that parity forbids, and can shrink the spread between polarisations.", "The remaining notes are on the crystal's structure and ground state.", "In r²SCAN, a gap as narrow as this crystal's is often half the real one, or less."]}, "run_times": {"this_property": ["HSE06 single point with band energies (8 atoms, 6×6×6 k-mesh, bands at 1 k-point): 21 s on 16 vCPUs (AMD EPYC).", "r²SCAN single point with independent-particle optics, 2 runs (8 atoms, 432 k-points): 13 s (1 k-point for the optics, 11 empty bands) and 1.7 min (22 empty bands) on 4 vCPUs (AMD EPYC).", "Together these used 13 vCPU-minutes."]}}